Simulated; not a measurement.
{"formula": "MnRuPtZn", "space_group": "F-43m", "property": "orbital make-up of the electronic states", "method": {"name": "r²SCAN, with Löwdin's projections of the states", "program": "our DFT code", "known_error": "In our tests on 61 crystals, our DFT code and VASP agreed within 0.05 eV on a centre and 1 point on a share nine times in ten, but another choice of orbitals often changes a share by 10 to 60% of itself, and typically moves a centre by 0.1 eV, or by 0.3 for an early metal's d and 0.7 for a metal's p."}, "notes": ["Our DFT code projects the states on free atoms' orbitals, made orthogonal by Löwdin's method, and our own script averages over energy, so counts and shares are approximate.", "A shell's centre is the mean energy of the middle 80% of its filled states, over all its element's atoms, and its marks are the means around their 10% and 90% points. Its count includes its share of the bonds, so a formally empty shell has one too.", "In our tests against measurement (in arXiv:1505.05245 and arXiv:2007.11150), r²SCAN put the d states of Zn and Cd 1.6 to 3.2 eV too high.", "Energies are from the Fermi level, and states are counted down to −12 eV, or −17 for Zn 3d. A shell may have gaps between its marks, so its centre is a mean and needn't be a level. Weight in a distant band can pull a mark far out, and the centre too.", "Densities of states are of both spins, and are converged to about 5%, except beside narrow peaks and in dips. Those at the Fermi level are averaged over about 0.1 eV, so beside a steep edge they take in its tail.", "The rest of the states lies in shells that aren't named, such as most elements' outer s, or in no orbital, as between the atoms. Most metals' empty p shells aren't projected on, so their neighbours' counts and shares take in part of that weight.", "These states are calculated without spin–orbit coupling, which would split Pt 5d.", "The remaining notes are on the crystal's structure and ground state.", "r²SCAN can give a metal moments that are too large, or that the real one lacks, and can choose the wrong order."], "values": {"filled_shells": {"Mn 3d": {"electrons_per_atom": 5.5, "centre_eV": -2.86, "lower_mark_eV": -4.9, "upper_mark_eV": -1.0}, "Ru 4d": {"electrons_per_atom": 7.7, "centre_eV": -2.14, "lower_mark_eV": -5.2, "upper_mark_eV": -0.6}, "Pt 5d": {"electrons_per_atom": 9.1, "centre_eV": -3.8, "lower_mark_eV": -5.9, "upper_mark_eV": -1.6}, "Zn 3d": {"electrons_per_atom": 10.0, "centre_eV": -7.1, "lower_mark_eV": -7.3, "upper_mark_eV": -5.9}}, "states_at_the_fermi_level_per_eV_per_atom": 0.59, "mean_states_per_eV_per_atom_in_ranges_from_the_fermi_level": {"−1.5 to 0 eV": 0.93, "−0.3 to 0 eV": 0.5, "0 to 0.3 eV": 0.62, "0 to 1.5 eV": 0.44}, "shares_at_the_fermi_level_percent": {"Ru 4d": 55, "Mn 3d": 20, "Pt 5d": 13, "Zn 3d": 1, "the rest": 11}, "states_at_the_fermi_level_per_eV_per_atom_of_its_element": {"Mn 3d": 0.47, "Ru 4d": 1.3, "Pt 5d": 0.3, "Zn 3d": 0.021}}, "structure": {"cell": {"a": 6.042}, "sites": [["Mn", "4a", 0, 0, 0], ["Ru", "4c", 0.25, 0.25, 0.25], ["Pt", "4d", 0.75, 0.75, 0.75], ["Zn", "4b", 0.5, 0.5, 0.5]], "relaxed_in": "r²SCAN", "starting_structure": "a calculated one from the Alexandria database"}, "ground_state": {"method": "r²SCAN", "program": "our DFT code", "energy_above_hull_meV_per_atom": 81, "magnetic_order": "antiferromagnetic"}, "notes_on_the_results": {"notes": ["Within 1.5 eV of the Fermi level the density of states, per eV and atom and averaged over about 0.1 eV, is highest (1.70) at the lower end of that range. Within 1.5 eV of the Fermi level it is lowest (0.22) at +0.80 eV."]}, "run_times": {"this_property": ["Our DFT code, r²SCAN single point with density of states (8 atoms, 10×10×10 k-mesh, 18×18×18 k-mesh for the density of states, spin-polarised): 66 s on 16 vCPUs (Intel Xeon)."]}}